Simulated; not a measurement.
{"formula": "LiAc3Mn2O9", "space_group": "P-3m1", "property": "altermagnetism and spin splitting", "method": {"name": "r²SCAN+U (U = 1.7 eV on Mn)", "program": "dft", "known_error": "Its classing of a given order agreed with a second analysis for all 137 antiferromagnets in our tests, so it is as sure as the calculated order and structure."}, "notes": ["The values leave out spin–orbit coupling.", "The remaining notes are on the crystal's structure and ground state.", "In our tests on oxides, the gap in r²SCAN with a U missed measured ones by 0.5 eV on average, and was about as often too wide as too narrow.", "With spin–orbit coupling a gap in r²SCAN+U is usually too narrow, so it needn't be nearer the real one than the gap without.", "r²SCAN+U can choose the wrong magnetic order, or give one to a crystal that really has none."], "values": {"is_altermagnet": false, "largest_spin_moment_within_a_sphere_μB": 2.51}, "structure": {"cell": {"a": 5.519, "c": 6.782}, "sites": [["Li", "1a", 0, 0, 0], ["Mn", "2d", "1/3", "2/3", 0.3304], ["Ac", "1b", 0, 0, 0.5], ["Ac", "2d", "1/3", "2/3", 0.8411], ["O", "3f", 0.5, 0, 0.5], ["O", "6i", 0.1745, 0.8255, 0.1771]], "relaxed_in": "r²SCAN+U (U = 1.7 eV on Mn)", "starting_structure": "a calculated one from the Alexandria database"}, "ground_state": {"method": "r²SCAN+U", "program": "dft", "energy_above_hull_meV_per_atom": 0, "magnetic_order": "antiferromagnetic"}, "notes_on_the_results": {"notes": ["In the calculated order, spins are opposed in all of the Mn–Mn pairs at 3.93 Å and in all at 5.50 Å. The real crystal's pattern can be another.", "It isn't an altermagnet, since an inversion takes one spin's atoms to the other's, which makes the two spins' bands the same at every k-point. None of the orders that were searched is one."]}}